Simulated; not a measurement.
{"formula": "SnSiF6", "space_group": "C2/c", "property": "lattice thermal conductivity", "of": {"temperature_K": 300}, "method": {"name": "the phonons' Boltzmann equation with three-phonon, four-phonon and isotope scattering, and wave-like tunnelling between branches, on forces from r²SCAN", "program": "The DFT code, phono3py 4.13 and FourPhonon 1.3, with our own scripts for the force constants", "known_error": "In our test of r²SCAN near 300 K on 7 crystals with such strongly damped phonons, it was typically a factor of 1.4 from the measured value, and mostly too low."}, "notes": ["The crystal is taken as perfectly ordered, and any mixing of its elements on one kind of site, as in a solid solution, would usually lower the conductivity, and greatly if their masses differ widely.", "The conductivity is a mean over directions, for the perfect lattice as it is at 0 K, whether or not that survives to this temperature.", "The force constants were fitted to the forces in 86 randomly displaced supercells, with Born charges found by perturbation theory with r²SCAN.", "The strongest bonds set the cubic forces' share, which says little of a loosely held atom.", "The carriers' medians are weighted by the heat that each mode carries, and that of the free path needn't be the product of the other two. These medians follow whichever modes still carry the heat, so more scattering can raise them.", "Branches are counted from the lowest at each wavevector.", "The phonons' mesh has 450 wavevectors, and a listed mode's share of the heat is that of all its equivalent wavevectors together. The modes nearest Γ also stand for the longer waves that the mesh misses, so their shares, and those of the lowest frequencies, depend on the mesh. The four-phonon rates are sampled at random, so the lifetime and share of a mode that is scattered mostly that way can be far off.", "Tunnelling between branches is in the conductivity, and is left out of the shares of the heat and of the medians.", "An element's sites are numbered in the order in which the structure lists them.", "Wavevectors q are in the reciprocal axes of the conventional cell.", "The values leave out spin–orbit coupling.", "The remaining notes are on the crystal's structure and ground state.", "The gap of a halide in r²SCAN is typically 25 to 35% too narrow, by our tests."], "caution": "Some of these results are doubtful; see the notes after them.", "structure": {"cell": {"a": 9.285, "b": 4.861, "c": 9.304, "beta": 103.39}, "sites": [["Sn", "4e", 0, 0.2367, 0.25], ["Si", "4c", 0.25, 0.25, 0], ["F", "8f", 0.0942, 0.3955, 0.8871], ["F", "8f", 0.1519, 0.0294, 0.5157], ["F", "8f", 0.2027, 0.3888, 0.1506]], "relaxed_in": "r²SCAN", "starting_structure": "a guess, made by putting other elements into another crystal's structure, and relaxing or resizing it with learned potentials"}, "values": {"conductivity_W_per_m_K": 1.1, "conductivity_by_axis_W_per_m_K": {"a": 1.2, "b": 0.83, "c": 1.1}, "isotopically_pure_conductivity_W_per_m_K": 1.1, "conductivity_in_100_nm_grains_W_per_m_K": 0.99, "conductivity_by_axis_within_one_100_nm_grain_W_per_m_K": {"a": 1.1, "b": 0.78, "c": 1.0}, "frequency_below_which_heat_is_carried_in_100_nm_grains_cm-1": {"50%": 52, "90%": 503}, "percent_of_heat_by_the_lowest_three_branches_in_100_nm_grains": 53, "lattice_thermal_diffusivity_mm2_per_s": 0.42, "isochoric_heat_capacity_MJ_per_m3_K": 2.53, "heat_carriers": {"median_free_path_nm": 3.4, "median_speed_km_per_s": 1.8, "median_lifetime_ps": 2.2, "percent_of_heat_capacity_that_carries_half_the_heat": 1.7}, "frequency_below_which_heat_is_carried_cm-1": {"50%": 48, "90%": 488}, "percent_of_heat_by_frequency_cm-1": {"0 to 100": 70, "100 to 200": 11, "200 to 300": 3, "300 to 400": 1, "400 to 500": 6, "500 to 600": 1, "600 to 700": 5, "over 700": 4}, "percent_of_heat_by_branch": {"1": 23, "2": 18, "3": 16, "4": 4, "5": 4, "6": 1, "7 to 48": 33}, "modes_that_carry_the_most_heat": [{"branch": 3, "at": "q = (1/5, 0, 0)", "equivalent_wavevectors": 2, "frequency_cm-1": 28, "speed_km_per_s": 3.7, "lifetime_ps": 9.1, "percent_of_heat": 2.7}, {"branch": 1, "at": "q = (0, 1/9, 0)", "equivalent_wavevectors": 2, "frequency_cm-1": 13, "speed_km_per_s": 1.7, "lifetime_ps": 30, "percent_of_heat": 1.9}, {"branch": 3, "at": "q = (0, 0, 1/5)", "equivalent_wavevectors": 2, "frequency_cm-1": 26, "speed_km_per_s": 3.6, "lifetime_ps": 6.8, "percent_of_heat": 1.9}, {"branch": 2, "at": "q = (0, 1/9, 1/5)", "equivalent_wavevectors": 4, "frequency_cm-1": 23, "speed_km_per_s": 2.7, "lifetime_ps": 6.5, "percent_of_heat": 1.9}, {"branch": 1, "at": "q = (0, 0, 1/5)", "equivalent_wavevectors": 2, "frequency_cm-1": 19, "speed_km_per_s": 3.1, "lifetime_ps": 8.9, "percent_of_heat": 1.8}, {"branch": 2, "at": "q = (1/5, 0, −1/5)", "equivalent_wavevectors": 2, "frequency_cm-1": 21, "speed_km_per_s": 2.2, "lifetime_ps": 17, "percent_of_heat": 1.8}, {"branch": 2, "at": "q = (1/5, 1/9, 0)", "equivalent_wavevectors": 4, "frequency_cm-1": 28, "speed_km_per_s": 3.0, "lifetime_ps": 4.7, "percent_of_heat": 1.6}, {"branch": 3, "at": "q = (0, 1/9, 0)", "equivalent_wavevectors": 2, "frequency_cm-1": 25, "speed_km_per_s": 3.2, "lifetime_ps": 6.5, "percent_of_heat": 1.6}], "heat_capacity_weighted_anharmonic_linewidth_percent_of_frequency": 4.8, "that_linewidth_without_four_phonon_scattering_percent": 3.0, "cubic_forces_at_classical_thermal_displacements_percent_of_harmonic": 15, "four_phonon_percent_of_heat_carrying_phonons_scattering": 27, "tunnelling_percent_of_conductivity": 29}, "ground_state": {"method": "r²SCAN", "program": "dft", "energy_above_hull_meV_per_atom": 0, "magnetic_order": "none"}, "notes_on_the_results": {"notes": ["The conductivity would be 33% higher without four-phonon scattering, and unchanged in the relaxation-time approximation.", "Our own correction for the longest sound waves, which phono3py's mesh samples poorly, gives 9% of the conductivity.", "The grains' walls are taken to scatter every phonon. The conductivity in grains includes 0.31 W/(m K) of tunnelling, which was calculated again with the walls' scattering added to the modes' widths. The values by axis within one grain include tunnelling.", "Tunnelling isn't calculated again for the mean values without four-phonon scattering and with one isotope of each element, but is held at 0.31 W/(m K).", "By the fitted force constants, the lowest optical mode at Γ is 49 cm⁻¹, with 57% of its kinetic energy on Sn and 43% on F (20% on F3 and 13% on F2); and the lowest mode of the waves that double the cell, at q = (0, 0, 1/2), is 40 cm⁻¹, with 58% of its kinetic energy on Sn and 36% on F (14% on F3 and 13% on F2). A mode can be low because its atoms are heavy, so these shares needn't show which atom is held most loosely.", "At 300 K its phonons are strongly damped. Heat then also shifts their frequencies, which is left out, and can change the value by a third or more.", "A separate calculation of its harmonic spectrum, by frozen waves, found no imaginary mode at its own wavevectors."]}, "run_times": {"this_property": ["Drawing of randomly displaced supercells: 2 s on 4 vCPUs (Intel Xeon).", "r²SCAN single point, 72 runs: from 7 s (80 atoms, 4 k-points) to 18 s (80 atoms, 8 k-points) on 16 vCPUs (AMD EPYC), summing to 12 min.", "r²SCAN single point, 18 runs: from 14 s (48 atoms, 6 k-points) to 21 s (80 atoms, 3 k-points) on 4 vCPUs (AMD EPYC), summing to 5.4 min.", "r²SCAN DFPT permittivity and Born charges with their ground state (16 atoms, 50 k-points, further k-points of its own for the field's response): 11 s on 16 vCPUs (AMD EPYC).", "phono3py and FourPhonon, phonon Boltzmann transport with three-phonon scattering and randomly sampled four-phonon processes, after a fit of force constants to given forces (16 atoms, 450 three-phonon q-points): 4.7 min on 16 vCPUs (AMD EPYC).", "Together these used 4.9 vCPU-hours."]}}